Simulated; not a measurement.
{"formula": "LiZr4S8", "space_group": "F-43m", "property": "relaxed structure and formation energy", "method": {"name": "r²SCAN", "program": "dft", "known_error": "On compounds other than oxides and halides in our tests, it missed measured formation enthalpies by 0.06 eV per atom and volumes by 1.6% on average. Its competing phases and elements may have used any of our builds. Put on one zero, their energies agreed within 0.13 meV per atom in nine of ten, but about one magnetic run in fifty ended in another state."}, "notes": ["A learned potential took the relaxation's first steps, and DFT finished it. No distortion of lower symmetry was looked for, except any that an order of spins or orbitals brings, so the crystal may be unstable against one.", "The hull is built from a list of measured and predicted phases of these elements, in the same method. Most of those were relaxed by a learned potential and then loosely by DFT, which in a few left the potential's cell as it was.", "In our tests the cohesive energies of 22 transition metals missed by 0.4 eV per atom on average, and a compound carries its elements' errors in proportion.", "The states at the Fermi level are averaged over about 0.1 eV.", "A label such as S1 counts that element's sites, in the structure's order.", "The formation energy is relative to bcc Li, ω-Zr (lower in r²SCAN than its usual form) and orthorhombic S₈.", "Our list of phases has no other structure of this formula, so none was compared."], "values": {"formation_energy_eV_per_atom": -1.81, "energy_above_hull_meV_per_atom": 0, "cohesive_energy_eV_per_atom": 5.5, "band_gap_eV": 0.0, "states_at_fermi_level_per_eV_per_atom": 0.28, "unenhanced_sommerfeld_coefficient_mJ_per_K2_per_mol_of_atoms": 0.66, "density_g_per_cm3": 3.55, "volume_Å3_per_atom": 22.58, "magnetic_order": "none", "dimensions_of_bonding": 3, "is_polar": false, "nearest_neighbours_Å": {"Li–S": 2.4, "Zr–S": 2.56}, "neighbours": {"Li": "4 S at 2.40 Å [LiS₄ tetrahedron]", "Zr": "6 S (3 at 2.56 and 3 at 2.60 Å) [ZrS₆ octahedron, angles 86 to 93°]", "S1": "1 Li at 2.40 Å and 3 Zr at 2.60 Å", "S2": "3 Zr at 2.56 Å"}, "shortest_distances_of_other_pairs_Å": {"Zr–Zr": 3.65}, "lowest_mixture_of_other_formulas": [{"formula": "LiZr3S6", "space_group": "R-3", "share_of_atoms": 0.769, "formation_energy_eV_per_atom": -1.797, "structure_is_by_analogy": true}, {"formula": "ZrS2", "space_group": "P-3m1", "share_of_atoms": 0.231, "formation_energy_eV_per_atom": -1.793, "structure_is_from": "the Materials Project"}], "energy_above_that_mixture_meV_per_atom": -14}, "structure": {"cell": {"a": 10.55}, "sites": [["Li", "4a", 0, 0, 0], ["Zr", "16e", 0.3776, 0.3776, 0.3776], ["S", "16e", 0.1315, 0.1315, 0.1315], ["S", "16e", 0.62, 0.62, 0.62]], "relaxed_in": "r²SCAN", "before_relaxation": {"source": "a calculated one from the Alexandria database", "space_group": "F-43m", "cell": {"a": 10.595}, "sites": [["Li", "4a", 0, 0, 0], ["Zr", "16e", 0.3776, 0.3776, 0.3776], ["S", "16e", 0.1314, 0.1314, 0.1314], ["S", "16e", 0.6202, 0.6202, 0.6202]]}}, "notes_on_the_results": {"notes": ["Through its 4 S, Li shares corners with 12 Zr. Through its 6 S, Zr shares edges with 6 Zr, and corners with 3 Li.", "The relaxed crystal is itself among the listed phases, one from Alexandria.", "No lower state came from starting with parallel spins. The first, coarse run had moments, which died in the relaxation.", "Its Fermi level lies about 0.7 eV above a gap of about 1.1 eV, with 1 electron between them for every 13 atoms."]}, "run_times": {"relaxation_and_ground_state": ["The learned potential PET-MAD, first guess at the structure, which DFT may not use (13 atoms): 13 s on 4 vCPUs (Intel Xeon).", "r²SCAN single point, 5 runs (13 atoms): from 4 s (5×5×5 k-mesh, light settings) to 17 s (5×5×5 k-mesh, spin-polarised, light settings) on 4 vCPUs (Intel Xeon), summing to 56 s.", "r²SCAN relaxation, 2 runs (13 atoms, 5×5×5 k-mesh, spin-polarised, 5 steps): 31 to 88 s each on 4 vCPUs (AMD EPYC).", "r²SCAN single point with band energies (13 atoms, 6×6×6 k-mesh, bands at 47 k-points): 3 s on one H100 GPU.", "Together these used 13 vCPU-minutes and 3 s of an H100."]}}